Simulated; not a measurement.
{"material": "amorphous Ta₆₉Al₂₆Ga₅ oxide", "family": "optical oxide films and glasses", "design": {"base": "Ta", "second": "Ga", "second_percent": 5, "third": "Al", "third_percent": 26, "fourth": null, "fourth_percent": 0}, "nominal_atomic_percent": {"Al": 8.15, "Ga": 1.57, "O": 68.65, "Ta": 21.63}, "method": "One cell of this glass, which learned potentials quenched from the melt and DFT then relaxed. One cell's values scatter about the glass's. Springs kept the hot anions from pairing. So fast a quench leaves more disorder than a real glass has, and the composition may really crystallise or unmix. VASP then calculated the cells in r²SCAN+rVV10 at one k-point, without spin. A cell counts as relaxed if no force is over 0.15 eV/Å. A learned potential proposes how the ions follow a strain or a field, and directions in which it slides are pinned. That can leave one cell's modulus a fifth too high. The moduli are Voigt's averages, an upper bound. Neighbours are counted within 1.32 times the cation's usual distance to its three nearest anions, and their means are over the cations. The mean bond length averages each kind of bond's median. The formation energy is from the elements' crystals and molecules, whose runs had their own cutoff and k-meshes, with no correction. The electrons' responses are plain r²SCAN's. The spectrum is of independent electrons on a finer mesh, with the empty bands raised by HSE06's shift. Tauc's line is fitted where α is 30,000 to 200,000 per cm, and no gap is given where it ends well below the cells' lowest transitions. The index is at 633 nm, from ε∞ in a finite field, with that spectrum's dispersion.", "check_against_measurements": {"summary": "Against measurements on dense films and bulk glasses of oxides and oxynitrides, this method's mean error, and its root-mean-square error in a change, were: density 1% low and 5% (45 cases); Young's modulus 18% low and 21% (29 cases); index 1% high and 3% (34 cases); dielectric constant κ 3% low and 37% (76 cases); Tauc gap 13% low and 23% (31 cases, and 1 with no value). Over amorphous materials of all sorts, they were 1% high and 2% for 50 bond lengths, and 1% high and 13% for 53 coordination numbers. No formation energy or thermal conductivity was compared.", "properties": {"density": {"bar": "met", "least_change_taken_as_resolved": "12%"}, "Young's modulus": {"bar": "missed, with an error in a change of 21% (23% among films), against a bar of 11% and 64% for predicting no change", "least_change_taken_as_resolved": "26%"}, "refractive index": {"bar": "missed, with an error in a change of 4.1% among films, against a bar of 3.5% and 19% for predicting no change", "least_change_taken_as_resolved": "7%"}, "dielectric constant κ": {"bar": "missed, with an error in a change of 37% (45% among films), against a bar of 15% and 90% for predicting no change", "least_change_taken_as_resolved": "57%"}, "Tauc gap": {"bar": "missed, with an error in a change of 23%, against a bar of 9% and 39% for predicting no change", "least_change_taken_as_resolved": "26%"}, "mean bond length": {"bar": "missed, with an error in a change of 2.7% among films, against a bar of 2% and 22% for predicting no change", "least_change_taken_as_resolved": "4%"}, "mean coordination number": {"bar": "missed, with an error in a change of 13% (15% among films), against a bar of 10% and 69% for predicting no change", "least_change_taken_as_resolved": "17%"}}}, "atoms_in_the_cell": {"Al": 8, "Ga": 2, "O": 70, "Ta": 22}, "density_g_per_cm3": 6.744, "youngs_modulus_gpa": 97.684, "mean_coordination": 5.156, "mean_bond_length_angstrom": 1.92, "formation_energy_ev_per_atom": -3.007, "static_dielectric_constant": 14.22, "refractive_index": 2.002, "tauc_gap_ev": 4.772, "bulk_modulus_gpa": 81.39, "shear_modulus_gpa": 37.572, "electronic_dielectric_constant": 3.866, "hse06_gap_between_levels_at_gamma_ev": 4.328, "failures": [], "structure_from_the_learned_potential": {"cubic_cell_side_angstrom": 11.124, "positions_angstrom": {"Al": [[1.728, 1.693, 6.849], [4.982, 6.255, 1.775], [7.215, 8.052, 2.899], [9.652, 1.269, 6.971], [2.909, 1.015, 3.982], [9.891, 3.99, 10.54], [1.399, 8.405, 0.276], [9.223, 8.669, 0.552]], "Ga": [[9.481, 8.924, 7.592], [6.553, 2.318, 8.005]], "O": [[2.653, 4.212, 10.86], [2.727, 9.09, 4.538], [7.713, 1.426, 6.803], [2.71, 1.542, 1.101], [2.306, 7.378, 10.249], [8.714, 10.294, 0.09], [1.203, 3.023, 5.679], [9.747, 3.06, 7.097], [7.854, 8.159, 7.947], [3.863, 0.37, 10.114], [10.518, 4.936, 0.798], [5.909, 4.915, 4.907], [4.846, 6.675, 0.123], [0.22, 3.463, 9.723], [7.171, 3.832, 2.387], [4.982, 1.401, 7.666], [8.72, 4.295, 4.624], [0.209, 1.129, 7.73], [5.238, 7.048, 6.492], [0.221, 4.067, 3.723], [2.463, 2.631, 8.145], [5.252, 2.084, 1.727], [1.962, 6.154, 3.963], [0.12, 9.117, 3.485], [5.067, 10.448, 0.871], [7.366, 1.082, 1.335], [0.603, 10.437, 5.717], [1.986, 4.238, 2.171], [6.121, 10.185, 8.587], [4.949, 3.494, 10.976], [10.002, 0.5, 2.348], [4.208, 9.756, 6.8], [10.85, 8.478, 0.245], [8.919, 2.735, 0.229], [6.652, 9.528, 6.026], [6.664, 0.731, 4.185], [10.3, 7.323, 8.412], [6.608, 6.502, 2.351], [1.805, 10.153, 10.631], [2.755, 0.729, 5.718], [3.243, 2.72, 3.682], [6.125, 4.026, 7.463], [4.011, 0.121, 2.965], [9.118, 10.648, 6.969], [8.813, 8.435, 2.272], [10.787, 0.869, 10.593], [6.411, 9.556, 2.895], [10.709, 9.75, 8.79], [8.142, 7.508, 10.919], [1.422, 6.985, 1.603], [10.013, 1.405, 5.134], [9.012, 5.037, 9.418], [8.974, 10.033, 4.446], [4.152, 7.428, 2.781], [10.194, 8.027, 5.952], [7.039, 4.826, 0.044], [10.832, 5.395, 6.022], [6.89, 2.231, 9.817], [4.447, 4.705, 2.266], [2.448, 9.236, 1.623], [10.426, 6.465, 3.336], [1.283, 0.667, 3.436], [7.945, 7.137, 4.293], [1.708, 8.133, 6.982], [3.791, 5.381, 8.393], [6.087, 6.653, 8.859], [3.372, 4.654, 5.733], [2.301, 10.891, 8.04], [4.378, 8.505, 8.904], [1.263, 5.526, 8.2]], "Ta": [[4.919, 5.203, 6.688], [9.754, 8.035, 4.062], [2.448, 7.883, 3.116], [3.963, 6.862, 9.647], [10.299, 3.694, 5.464], [7.574, 6.082, 9.951], [6.697, 2.892, 0.473], [2.185, 4.133, 4.301], [6.043, 8.456, 7.647], [5.897, 0.188, 2.447], [10.87, 11.041, 4.075], [0.461, 5.417, 2.184], [0.66, 11.045, 9.297], [1.873, 4.031, 9.189], [3.265, 10.91, 0.75], [4.416, 10.972, 8.406], [0.339, 6.788, 7.18], [2.348, 9.782, 6.266], [9.265, 0.804, 0.702], [7.265, 5.097, 3.7], [7.659, 10.948, 5.543], [3.674, 3.311, 1.247]]}}, "structure_relaxed_by_dft": {"cubic_cell_side_angstrom": 11.034, "positions_angstrom": {"Al": [[1.741, 1.664, 6.804], [4.905, 6.227, 1.798], [7.12, 7.99, 2.892], [9.575, 1.23, 6.932], [2.91, 1.002, 3.956], [9.843, 3.961, 10.372], [1.39, 8.353, 0.279], [9.115, 8.622, 0.538]], "Ga": [[9.36, 8.816, 7.604], [6.544, 2.33, 7.923]], "O": [[2.645, 4.296, 10.806], [2.745, 9.092, 4.492], [7.664, 1.397, 6.731], [2.643, 1.573, 1.065], [2.194, 7.313, 10.108], [8.594, 10.231, 0.029], [1.19, 2.982, 5.66], [9.647, 3.018, 7.077], [7.756, 7.948, 7.968], [3.879, 0.441, 10.058], [10.422, 4.918, 0.728], [5.84, 4.873, 4.884], [4.717, 6.671, 0.166], [0.287, 3.408, 9.633], [7.137, 3.829, 2.284], [4.972, 1.424, 7.543], [8.61, 4.219, 4.578], [0.223, 1.099, 7.663], [5.092, 7.035, 6.381], [0.206, 3.995, 3.689], [2.51, 2.532, 8.123], [5.206, 2.083, 1.691], [1.906, 6.108, 3.962], [0.169, 8.989, 3.471], [5.077, 10.345, 0.856], [7.326, 1.114, 1.35], [0.604, 10.337, 5.696], [1.967, 4.185, 2.175], [6.108, 10.105, 8.536], [4.905, 3.511, 10.863], [9.928, 0.45, 2.32], [4.236, 9.665, 6.767], [10.758, 8.5, 0.308], [8.865, 2.734, 0.181], [6.638, 9.369, 5.983], [6.555, 0.766, 4.193], [10.22, 7.254, 8.419], [6.551, 6.457, 2.293], [1.848, 10.059, 10.538], [2.773, 0.71, 5.683], [3.256, 2.694, 3.673], [6.165, 4.065, 7.441], [3.964, 0.124, 2.889], [9.02, 10.523, 6.932], [8.716, 8.371, 2.256], [10.74, 0.889, 10.533], [6.369, 9.509, 2.934], [10.599, 9.687, 8.769], [8.086, 7.441, 10.788], [1.418, 6.922, 1.585], [9.938, 1.378, 5.095], [8.991, 4.977, 9.209], [8.918, 9.932, 4.402], [4.121, 7.388, 2.839], [10.073, 7.942, 5.929], [7.002, 4.835, 10.899], [10.709, 5.351, 5.95], [6.855, 2.153, 9.725], [4.413, 4.674, 2.309], [2.442, 9.159, 1.613], [10.295, 6.37, 3.292], [1.291, 0.672, 3.408], [7.849, 7.054, 4.275], [1.725, 8.025, 6.914], [3.704, 5.25, 8.355], [5.91, 6.556, 8.717], [3.34, 4.599, 5.733], [2.32, 10.79, 7.99], [4.307, 8.454, 8.876], [1.215, 5.42, 8.091]], "Ta": [[4.893, 5.183, 6.654], [9.658, 7.955, 4.033], [2.4, 7.84, 3.125], [3.875, 6.776, 9.584], [10.193, 3.636, 5.428], [7.578, 6.092, 9.68], [6.654, 2.926, 0.433], [2.164, 4.093, 4.282], [5.92, 8.378, 7.604], [5.878, 0.224, 2.425], [10.796, 10.935, 4.039], [0.435, 5.359, 2.141], [0.68, 10.966, 9.241], [1.949, 3.996, 9.101], [3.269, 10.842, 0.774], [4.414, 10.932, 8.355], [0.31, 6.724, 7.132], [2.352, 9.688, 6.24], [9.19, 0.809, 0.676], [7.185, 5.058, 3.654], [7.584, 10.837, 5.494], [3.632, 3.302, 1.248]]}}, "run_times": ["melt and quench on the learned potential PET-MAD-S 1.6 (with VASP's single points, to correct its pressure), 6 runs (102 atoms): 6,606 to 7,632 s each on 4 vCPUs (AMD EPYC, Intel Xeon).", "r²SCAN+rVV10 relaxation in VASP, 6 runs (102 atoms): 682 to 5,800 s each on 16 vCPUs (AMD EPYC, Intel Xeon).", "r²SCAN response to a field in VASP, 4 runs (102 atoms): 1,104 to 3,256 s each on 16 vCPUs (AMD EPYC, Intel Xeon).", "r²SCAN+rVV10 force constants in VASP, 4 runs (102 atoms): 875 to 1,941 s each on 16 vCPUs (AMD EPYC, Intel Xeon).", "r²SCAN+rVV10 elastic constants in VASP, 6 runs (102 atoms): 1,528 to 2,722 s each on 16 vCPUs (AMD EPYC, Intel Xeon).", "HSE06 levels in VASP, 4 runs (102 atoms): 212 to 308 s each on 16 vCPUs (AMD EPYC, Intel Xeon).", "r²SCAN optical spectrum in VASP, 4 runs (102 atoms): 874 to 1,063 s each on 16 vCPUs (AMD EPYC, Intel Xeon).", "r²SCAN response to a field in VASP (again, by damped steps, as the Born charges had missed their sum rule) (102 atoms): 5,993 s on 16 vCPUs (AMD EPYC)."]}